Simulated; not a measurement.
{"formula": "HgZn2Te3", "space_group": "Cc", "property": "doping limits", "method": {"name": "r²SCAN+rVV10 supercells of the charged native defects, at one k-point, corrected for their size, and set against HSE06's band edges", "program": "VASP 6.6.1, with our DFT code for the band edges and the permittivity, and pydefect 0.10.1 for the correction", "known_error": "Where two crystals' limits differed by 0.75 eV or more, the one with the lower value had reached the higher measured carrier density in 26 of 26 p-type pairs, mostly against three oxides, and 36 of 47 n-type ones, and in wide gaps the limits can be too hopeful by 0.7 eV or more."}, "notes": ["The limits are from vacancies of Hg, Zn and Te; interstitial Hg, Zn and Te; the antisites Te on Hg, Te on Zn, Hg on Te and Zn on Te. Net charges are in brackets, with any spin. With its electrons paired, each is taken at its usual charges, or, if it has none, at growing charges of both signs, up to one that is too great for it, and beyond 4 only as far as its ions' full charges lead. Unpaired electrons are tried where one of those states has a level for them. A listed state needn't be the defect's stable one anywhere in the gap, and at a high charge may include carriers that the host traps beside it. The supercell has 48 atoms, and its images lie 11.6 Å apart. There, at one mean-value k-point, away from Γ, VASP relaxed 86 defect structures with PBEsol, and then, with r²SCAN+rVV10, each defect's best at each charge that it held. A relaxation stops, often at its first step in the second functional, once it is predicted to gain under 4 meV more in the first or 8 meV in the second, and that gain is counted. One that runs out of steps may have up to 50 meV left. The size correction (after Kumagai and Oba) uses a static permittivity of 13.3 to 13.6 by axis.", "A limit is the Fermi level at which the first of these native defects costs nothing, and says nothing of whether a dopant dissolves or is shallow.", "The remaining notes are on the crystal's structure and ground state.", "Without spin–orbit coupling, a narrow gap in r²SCAN+rVV10 of a compound of Sb, Te, Hg or Tl can be too wide as well as too narrow.", "With spin–orbit coupling a gap in r²SCAN+rVV10 is usually too narrow, so it needn't be nearer the real one than the gap without."], "caution": "Some of these results are doubtful; see the notes after them.", "values": {"host_band_gap_eV": 1.44, "p_type_limit_above_valence_band_eV": -0.45, "n_type_limit_below_conduction_band_eV": 0.33, "growth_for_these_limits": "the best for each doping"}, "structure": {"cell": {"a": 7.609, "b": 13.22, "c": 7.603, "beta": 109.23}, "sites": [["Hg", "4a", 0, 0.0868, 0], ["Zn", "4a", 0.0021, 0.2538, 0.5027], ["Zn", "4a", 0.0018, 0.417, 0.0013], ["Te", "4a", 0.1088, 0.418, 0.3689], ["Te", "4a", 0.1344, 0.2604, 0.871], ["Te", "4a", 0.1372, 0.0925, 0.3911]], "relaxed_in": "r²SCAN+rVV10", "starting_structure": "a calculated one from the Alexandria database"}, "ground_state": {"method": "r²SCAN+rVV10", "program": "our DFT code", "energy_above_hull_meV_per_atom": 4, "magnetic_order": "none"}, "notes_on_the_results": {"notes": ["Aligned by the mean electrostatic potential, HSE06's valence-band top lies 0.23 eV below r²SCAN+rVV10's, and its conduction-band bottom 0.24 eV above r²SCAN+rVV10's, whose gap is 0.97 eV with the supercell's settings. These values leave out spin–orbit coupling, which narrows the ground state's gap by 0.26 eV. The chemical potentials are bounded by the crystal's competing phases, calculated in our DFT code with r²SCAN+rVV10 at 0 K. Any lower form of its own formula is ignored. These energies put the crystal 4 meV per atom above its competing phases of other formulas, which is within the functional's error, so it is taken as level with them, which narrows the chemical potentials' range or fixes them.", "p-type limit: −0.45 eV, counted from the valence-band top into the gap, and so inside the band. Only with the Fermi level there would interstitial Zn (2+) cost nothing. This is with chemical potentials, counted from the elements at 0 K, of −0.32 eV for Hg, −1.07 eV for Zn and 0.00 eV for Te, in equilibrium with elemental Te, solid HgTe from the Materials Project and solid ZnTe from the Materials Project.", "In that growth, with the Fermi level at the valence-band top, the formation energies, in the order in which the donors would pin it, are 0.91 eV for interstitial Zn (2+), 1.01 eV for interstitial Hg (2+), 1.18 eV for Te on Zn (2+), 1.23 eV for Hg on Te (2+), 1.32 eV for Te on Hg (2+), 1.41 eV for the Te vacancy (2+), 1.40 eV for Te on Hg (+, spin 1/2), 1.42 eV for Te on Zn (+, spin 1/2), 2.98 eV for Zn on Te (2+), 1.90 eV for Hg on Te (+, spin 1/2), 1.92 eV for interstitial Hg (+, spin 1/2), 2.17 eV for interstitial Zn (+, spin 1/2) and 3.29 eV for Zn on Te (+, spin 1/2). Interstitial Zn (2+) has 4 Te at 2.69 to 2.78 Å, 1 Hg at 3.03 Å and 4 Zn at 3.18 to 3.28 Å.", "n-type limit: 0.33 eV, counted from the conduction-band bottom into the gap. With the Fermi level there, the Zn vacancy (2−) costs nothing. This is with chemical potentials, counted from the elements at 0 K, of 0.00 eV for Hg, −0.75 eV for Zn and −0.32 eV for Te, in equilibrium with elemental Hg, solid HgTe from the Materials Project and solid ZnTe from the Materials Project.", "In that growth, with the Fermi level at the conduction-band bottom, the formation energies, in the order in which the acceptors would pin it, are −0.66 eV for the Zn vacancy (2−), −0.45 eV for the Hg vacancy (2−), 0.60 eV for the Te vacancy (2−), 1.33 eV for Hg on Te (2−), 2.22 eV for Hg on Te (3−, spin 1/2), 3.23 eV for Hg on Te (4−), 3.89 eV for Zn on Te (4−), 2.98 eV for Zn on Te (3−, spin 1/2), 2.23 eV for Zn on Te (2−), 1.54 eV for Hg on Te (−, spin 1/2), 3.23 eV for interstitial Te (2−), 1.62 eV for the Te vacancy (−, spin 1/2), 2.51 eV for Zn on Te (−, spin 1/2) and 3.13 eV for interstitial Te (−, spin 1/2). Where a defect costs more at a greater charge, by these energies it never takes that charge with the Fermi level in the gap. For a lower form of Hg on Te (4−) and a lower form of Zn on Te (4−) there is only a rough estimate from PBEsol, by which each would pin the Fermi level later. Around the Zn vacancy (2−), its 4 nearest Te (at first 2.64 Å away) move about 0.2 Å inwards.", "Te on Hg (4+), Te on Hg (3+), Te on Zn (4+), Te on Zn (3+), Hg on Te (4+), Hg on Te (3+), Zn on Te (4+) and Zn on Te (3+) are left out, since each doesn't hold that charge here, and takes electrons from the valence band or from distant atoms. Whether a defect holds a charge was tested only in PBEsol or r²SCAN, so a state that is left out might be held with the Fermi level between r²SCAN's band edge and HSE06's. The p-type limit lies beyond r²SCAN's own band edge, so such a state could pin the Fermi level sooner. A hole or an electron in a wide orbital that is made of a band's own states is taken to move with that band's edge from r²SCAN to HSE06. The formation energies above include that change, which is 0.23 eV for the Te vacancy (−, spin 1/2)."]}, "run_times": {"this_property": ["Our DFT code, r²SCAN single point, 2 runs (12 atoms): 9 s (3×3×3 k-mesh) and 48 s (5×5×5 k-mesh) on 4 vCPUs.", "Our DFT code, r²SCAN single point with band energies (12 atoms, 4×4×4 k-mesh, bands at 94 k-points): 43 s on 4 vCPUs (Intel Xeon 6975P-C).", "Our DFT code, r²SCAN single point with band energies (12 atoms, 4×4×4 k-mesh, bands at 5 k-points): 3 s on one H100 GPU.", "Our DFT code, HSE06 single point (12 atoms, 36 k-points): 3.5 min on 16 vCPUs (Intel Xeon).", "Our DFT code, r²SCAN single point with band energies (12 atoms, 4×4×4 k-mesh, bands at 4 k-points): 14 s on 4 vCPUs (AMD EPYC 9R45).", "Our DFT code, r²SCAN DFPT Γ-point phonons, permittivity and Born charges with their ground state (12 atoms, 4×4×4 k-mesh, further k-points of its own for the field's response): 18 min on 4 vCPUs (Intel Xeon 6975P-C).", "pydefect, finite-size charge corrections, 113 runs: 2 to 3 s each on 4 vCPUs (AMD EPYC), summing to 4.6 min.", "Its runs, timed or not, include those on the perfect crystal, and any on an element, but not those behind its hull of competing phases."]}}